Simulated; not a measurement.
{"formula": "CoNi", "space_group": "P-3m1", "property": "relaxed structure and formation energy", "method": {"name": "r²SCAN", "program": "dft", "known_error": "On magnetic metals in our tests, it missed measured formation enthalpies by 0.08 eV per atom and volumes by 2% on average. Its competing phases and elements may have used one too. Put on one zero, their energies agreed within 0.13 meV per atom in nine of ten, but about one magnetic run in fifty ended in another state."}, "notes": ["A learned potential took the relaxation's first steps, and DFT finished it. No distortion of lower symmetry was looked for, except any that an order of spins or orbitals brings, so the crystal may be unstable against one.", "The hull is built from a list of measured and predicted phases of these elements, in the same method. Most of those were relaxed by a learned potential and then loosely by DFT, which in a few left the potential's cell as it was.", "In our tests the cohesive energies of 22 transition metals missed by 0.4 eV per atom on average, and a compound carries its elements' errors in proportion.", "The states at the Fermi level are averaged over about 0.1 eV.", "The formation energy is relative to ferromagnetic fcc Co (lower in r²SCAN than its usual form) and ferromagnetic fcc Ni.", "r²SCAN puts the magnetic metals Cr, Fe and Co too low in energy beside many of their compounds, so one that has been made can seem unstable, most of all where that element is among its competing phases. In our tests, the formation energies of CoSb, Co₂P, Zr₂Co, HfCo₂, FeGe, FeSi and Cr₃Si lay about 0.1 to 0.2 eV per atom above measured ones, but those of Pt's alloys with Cr or Fe (CrPt₃, FePt, FePt₃ and Fe₃Pt) lay about as far below.", "r²SCAN can give a metal moments that are too large, or that the real one lacks, and can choose the wrong order."], "values": {"formation_energy_eV_per_atom": -0.002, "energy_above_hull_meV_per_atom": 22, "cohesive_energy_eV_per_atom": 4.69, "band_gap_eV": 0.0, "states_at_fermi_level_per_eV_per_atom": 0.72, "unenhanced_sommerfeld_coefficient_mJ_per_K2_per_mol_of_atoms": 1.69, "density_g_per_cm3": 9.21, "volume_Å3_per_atom": 10.6, "magnetic_order": "ferromagnetic", "kind_of_order_is_decided_in_this_method": true, "net_moment_μB_per_formula_unit": 2.52, "dimensions_of_bonding": 3, "is_polar": false, "nearest_neighbours_Å": {"Co–Co": 2.43, "Ni–Ni": 2.47}, "neighbours": {"Co": "9 Co (3 at 2.43 and 6 at 2.47 Å) and 3 Ni at 2.47 Å [anticuboctahedron]", "Ni": "9 Ni (6 at 2.47 and 3 at 2.49 Å) and 3 Co at 2.47 Å [anticuboctahedron]"}, "lowest_mixture_of_other_formulas": [{"formula": "Co3Ni", "space_group": "P6_3/mmc", "share_of_atoms": 0.609, "formation_energy_eV_per_atom": -0.021, "structure_is_from": "the Materials Project"}, {"formula": "CoNi8", "space_group": "I4/mmm", "share_of_atoms": 0.391, "formation_energy_eV_per_atom": -0.007, "structure_is_from": "Alexandria"}], "energy_above_that_mixture_meV_per_atom": 14}, "measured": ["Measured on CoNi (alloy, Fm-3m): saturation moment per atom 1.235 μB (magnetic induction).", "Measured on NiCo (Fm-3m): saturation moment per atom 1.2 μB (extrapolated to 0 K and infinite field, magnetic induction)."], "structure": {"cell": {"a": 2.467, "c": 8.044}, "sites": [["Co", "2d", "1/3", "2/3", 0.122], ["Ni", "2d", "1/3", "2/3", 0.6268]], "relaxed_in": "r²SCAN", "before_relaxation": {"source": "a calculated one from the Alexandria database", "space_group": "P-3m1", "cell": {"a": 2.496, "c": 8.082}, "sites": [["Co", "2d", "1/3", "2/3", 0.1218], ["Ni", "2d", "1/3", "2/3", 0.6276]]}}, "notes_on_the_results": {"notes": ["The crystal lies 22 meV per atom above another structure of this formula, one from our own calculations in space group Pmma. That structure has a formation energy of −0.024 eV per atom and 10.6 Å³ per atom, and is listed with 4 atoms in its primitive cell. On its own mesh of k-points, that structure's gap is zero in r²SCAN."]}, "run_times": {"relaxation_and_ground_state": ["The learned potential PET-OMat, first guess at the structure, which DFT may not use (4 atoms): 7 s on 4 vCPUs (Intel Xeon).", "r²SCAN single point, 8 runs: from 8 s (4 atoms, 225 k-points, spin-polarised) to 16 s (8 atoms, 729 k-points, spin-polarised, light settings) on 4 vCPUs (AMD EPYC), summing to 1.7 min.", "r²SCAN single point, 7 runs (8 atoms, spin-polarised): from 12 s (900 k-points, light settings) to 18 s (3,645 k-points) on 16 vCPUs (AMD EPYC), summing to 95 s.", "r²SCAN relaxation (4 atoms, 900 k-points, spin-polarised, 7 steps): 23 s on 4 vCPUs (AMD EPYC).", "r²SCAN relaxation, 5 runs (spin-polarised): from 8 s (8 atoms, 450 k-points, 6 steps) to 38 s (4 atoms, 7,290 k-points, 6 steps) on 16 vCPUs (AMD EPYC), summing to 1.7 min.", "r²SCAN single point, 4 runs (spin-polarised, light settings): from 50 s to 3.4 min (both of those: 8 atoms, 729 k-points) on 4 vCPUs (AMD EPYC), summing to 8.1 min.", "r²SCAN single point (8 atoms, 640 k-points, spin-polarised, light settings): 23 s on 16 vCPUs (AMD EPYC).", "r²SCAN single point with band energies (4 atoms, 7,290 k-points, bands at 528 k-points, spin-polarised): 23 s on 16 vCPUs (AMD EPYC).", "Together these used 1.8 vCPU-hours."]}}